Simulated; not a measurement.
{"formula": "BaAsS2", "space_group": "P2_1/c", "property": "band gap under pressure", "method": {"name": "r²SCAN+rVV10, from cells of slightly less and more volume with the shape and atoms relaxed, at 0 K", "program": "dft", "known_error": "In our tests of r²SCAN on nine mostly stiff crystals without moments, the gap's dE/d ln V was on average 1.0 eV from the measured one and its dE/dP 7 meV per GPa, though a soft crystal's error per GPa can be many times that."}, "notes": ["The remaining notes are on the crystal's structure and ground state.", "The gap in r²SCAN+rVV10 is typically 20 to 30% too narrow, by our tests."], "caution": "Some of these results are doubtful; see the notes after them.", "values": {"gap_slope_with_pressure_meV_per_GPa": 6.6, "gap_slope_with_log_volume_eV": -0.21, "least_direct_gap_slope_with_log_volume_eV": null, "hydrostatic_bulk_modulus_GPa": 32.7}, "structure": {"cell": {"a": 5.675, "b": 8.088, "c": 9.677, "beta": 95.41}, "sites": [["Ba", "4e", 0.1176, 0.0357, 0.2684], ["As", "4e", 0.4768, 0.1534, 0.9713], ["S", "4e", 0.135, 0.724, 0.5059], ["S", "4e", 0.3893, 0.1255, 0.742]], "relaxed_in": "r²SCAN+rVV10", "starting_structure": "a calculated one from the Alexandria database"}, "ground_state": {"method": "r²SCAN+rVV10", "program": "dft", "energy_above_hull_meV_per_atom": 27, "band_gap_eV": 1.52, "magnetic_order": "none"}, "notes_on_the_results": {"notes": ["With 2% less and more volume (steps of 0.02 in ln V), and the shape and atoms relaxed, the pressure changes by +0.69 and −0.62 GPa, which is a bulk modulus of 32.7 GPa. Each 1% of volume changes a by 0.12%, b by 0.36% and c by 0.51%, and the angles too.", "The r²SCAN+rVV10 gap changes by +8 meV when squeezed and by −1 meV when stretched, so dE/d ln V is −0.21 eV and dE/dP is 6.6 meV per GPa. The two sides differ, so that slope is rough.", "The least direct gap changes by 0 meV when squeezed and by −9 meV when stretched. Those make no single slope. The squeezed side alone gives a dE/d ln V of −0.01 eV and the stretched side −0.43, and neither counts as a result.", "A slope of under 1 eV in the volume is within the method's error, so even its sign is unsure."]}, "run_times": {"this_property": ["r²SCAN+rVV10 relaxation in a fixed cell, 9 runs (16 atoms, 90 k-points): from 22 s (4 steps) to 55 s (5 steps) on 16 vCPUs, summing to 4.9 min.", "r²SCAN+rVV10 single point with band energies, 3 runs (16 atoms, 24 k-points, bands at 30 k-points): 9 to 10 s each on 16 vCPUs (AMD EPYC), summing to 29 s.", "Together these used 87 vCPU-minutes."]}}